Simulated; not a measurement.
{"formula": "DyRuSi", "space_group": "Pnma", "property": "electric field gradients and quadrupole couplings", "method": {"name": "r²SCAN", "program": "our DFT code", "known_error": "In our tests on 74 crystals, 83 quadrupole couplings of various elements lay typically 10% from the measured ones, and within 25% four times in five, though small ones can be far off."}, "notes": ["The gradients are for atoms at rest. Vzz is the tensor's principal value of largest size. A coupling is the size of eQVzz/h, for the isotope's tabulated quadrupole moment Q (Stone, IAEA, INDC(NDS)-0833, 2021).", "In our tests on five metals of lanthanides with 4f in the core, each relaxed in both codes, our DFT code's and VASP's gradients at atoms other than the lanthanide and Pt differed by up to a quarter, and small ones and their asymmetries by more.", "Any hyperfine field from the 4f moments of Dy is left out.", "The remaining notes are on the crystal's structure and ground state.", "A real form can lie above another if it is made at high pressure or temperature. DFT can also misrank two forms, as r²SCAN puts rutile above anatase, and hcp Co above bcc.", "Dy is calculated as trivalent, with its 4f electrons held in the core, so their moment and levels are left out. Its PAW file is pslibrary's, regenerated with an added f projector that was set by agreement with VASP."], "caution": "Some of these results are doubtful; see the notes after them.", "structure": {"cell": {"a": 6.982, "b": 4.337, "c": 7.013}, "sites": [["Dy", "4c", 0.0165, 0.25, 0.1865], ["Ru", "4c", 0.3481, 0.25, 0.9326], ["Si", "4c", 0.1941, 0.25, 0.6064]], "relaxed_in": "r²SCAN", "starting_structure": "a calculated one from the Materials Project"}, "values": {"sites": {"Dy": {"Vzz_1e21_V_per_m2": null}, "Ru": {"Vzz_1e21_V_per_m2": 7.19, "asymmetry": 0.15, "Vzz_axis": "at 18° to its shortest bond (to Si)", "isotope": "101Ru", "quadrupole_coupling_size_MHz": 80.0, "highest_NQR_line_MHz": 23.9}, "Si": {"Vzz_1e21_V_per_m2": 2.16, "asymmetry": 0.51}}}, "ground_state": {"method": "r²SCAN", "program": "our DFT code", "energy_above_hull_meV_per_atom": 7, "magnetic_order_without_4f_moments": "none"}, "notes_on_the_results": {"notes": ["In 10²¹ V/m², Vzz comes out as +8.24 (asymmetry 0.52) at Dy. That isn't given as a value, since the 4f electrons are frozen as a round shell, which leaves out their own gradient.", "Among the atoms of Ru, Vzz lies along 2 different directions.", "By Löwdin's projections, Ru's d orbitals hold 7.52 electrons, and dxy + dx²−y² − (dxz + dyz)/2 − dz² is +0.07, with z along the axis of Vzz. These counts move charge from anions to cations, so they compare only between sites with like neighbours, and to about 0.03 electron. A positive imbalance makes Vzz more positive, but uneven p orbitals, which aren't counted, often outweigh it.", "At Si, a coarser mesh of k-points may change the gradient by up to a quarter, or by 0.04 × 10²¹ V/m² where it is small.", "The remaining notes are on the crystal's structure and ground state.", "The crystal lies 7 meV per atom above another structure of this formula, one built by analogy with a form of GdRuSi, in space group P4/nmm."]}, "run_times": {"this_property": ["Our DFT code, r²SCAN single point with electric field gradients (12 atoms, 882 k-points): 12 s on 16 vCPUs (AMD EPYC).", "Our DFT code, r²SCAN single point with electric field gradients (12 atoms, 400 k-points): 22 s on 4 vCPUs (AMD EPYC).", "Our DFT code, r²SCAN single point (12 atoms, 400 k-points): 28 s on 4 vCPUs (AMD EPYC).", "Together these used 6.5 vCPU-minutes."]}}